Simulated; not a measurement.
{"material": "amorphous SiO₂/largely crystalline HfO₂ with an oxide layer of 75% Bi and 25% La", "family": "dipole layers between amorphous silica and largely crystalline hafnia", "design": {"dopant": "La", "codopant": "Bi", "share": 75}, "added_cations_1e14_per_cm2": {"Bi": 5.44, "La": 1.81}, "method": "Learned potentials made this structure. NEP89 quenched the two films, and PET-MAD relaxed them, and then, with every mass set to 25 u, melted the middle of the stack at 5000 K, held it at 3200 K for 4.5 ps, cooled it to 1400 K in 9 ps and then to 100 K, and relaxed it. r²SCAN at 500 eV (PAW, Γ point, dipole correction) then relaxed it for up to 12 steps, towards 0.12 eV/Å. Atoms tagged 0 stayed where the potentials put them, and those tagged 2 moved as one body. The undoped stacks' and crystalline oxides' values were calculated beforehand in the DFT code, with the same PAW files. A threshold shift is the vacuum step of a blank, which is the same stack with a layer of HfO₂, less this stack's.", "check_against_measurements": "This method missed its check: for six elements, differences between mean shifts were 0.32 V off, where 0.25 was allowed and predicting no change gives 0.44. That supports a large change's direction, and not its size. The other quantities are unchecked. No measured shift was compared for Bi.", "limits": "There is no silicon channel, gate metal or fixed charge, and the layer was put at the interface by hand. The potentials have no explicit long-range electrostatics. PET-MAD's energies favour large dipoles more than r²SCAN's do, so it probably exaggerates differences between layers. The slab's free faces can set its gap. The melt's height is fixed by an assumed volume for each oxide, which the added thickness mostly repeats.", "note": "This is one small glass. Its step scatters from glass to glass by 0.6 to 1.2 V, depending on the layer, so only the mean of many is a prediction. A state's shares are as the DFT code divides it among the atoms, and another division would give other shares.", "zero_of_the_shifts": "The blank only adds HfO₂ to HfO₂, which should shift nothing, yet its vacuum step lies 0.26 ± 0.05 V from that of the stack with no layer, for an unknown cause. So the zero of these shifts is unsure by about that much, and those from the blank were mostly more negative than the measured ones.", "threshold_shift_of_all_cells_V": {"mean": -0.705, "standard_error": 0.06, "cells": 126, "mean_from_the_stack_with_no_layer": -0.448}, "r2SCAN": {"vacuum_step_hafnia_less_silica_eV": -0.422, "slab_gap_eV": 3.442, "highest_filled_state_shares": {"Si": 0.0, "O": 0.96, "Hf": 0.04, "Bi": 0.0, "La": 0.0}, "lowest_empty_state_shares": {"Si": 0.01, "O": 0.45, "Hf": 0.08, "Bi": 0.45, "La": 0.01}, "threshold_shift_V": -0.54, "largest_force_left_eV_per_angstrom": 0.11, "dopants": {"Bi": {"effective_coordination_number": 3.48, "oxygen_bond_angstrom": 2.176, "share_of_its_oxygens_on_Si": 0.17, "share_of_its_oxygens_on_Hf": 0.83}, "La": {"effective_coordination_number": 5.02, "oxygen_bond_angstrom": 2.415, "share_of_its_oxygens_on_Si": 0.4, "share_of_its_oxygens_on_Hf": 0.6}}, "Si_O_Si_bridges": 43, "oxygens_on_one_Si": 10, "O_O_bonds": 0}, "structure_from_the_learned_potentials": {"cell_angstrom": [10.5, 10.5, 30.0], "elements": "Si O Si O O Si Si O Si O O O O Si O Si O O O O Si O Si O O Si Si Si O O O O Si O O Si O O O Si O O O Si O Si O O O O O O O Si Si O O O O O O O Si Si Si O Si O O Si O O Hf Hf Hf Hf Hf O O O Hf Hf O Hf Hf O O O O O O Hf O O O O O O Hf Hf O Hf O O O O O O Hf O O O Hf O Hf O Hf Hf O O O O O Hf O Hf O O O O O Hf Hf O Hf Hf O O O O O O O O Bi Bi Bi O Bi La O O O Bi O Bi O O O O La O O O", "tags": "11110010100100000000010111100001010100101010001010110011000111111111001122212222211122112112121211111212111212122212112122121212122112212111212211111111111111111111", "positions_angstrom": [[7.092, 4.783, 9.285], [2.118, 3.312, 10.187], [10.328, 8.511, 11.652], [9.255, 2.19, 12.534], [0.617, 8.298, 5.918], [5.634, 7.336, 8.598], [5.809, 3.395, 11.594], [6.863, 6.361, 9.048], [8.404, 9.254, 13.718], [8.092, 10.269, 7.994], [0.619, 5.64, 6.053], [4.786, 7.711, 9.914], [3.835, 1.949, 5.427], [0.667, 4.243, 6.883], [4.625, 6.351, 7.772], [8.202, 0.136, 6.399], [4.425, 3.103, 7.669], [7.179, 9.641, 5.588], [0.771, 4.534, 8.482], [8.822, 2.155, 8.628], [4.677, 1.736, 8.507], [5.925, 3.897, 10.021], [8.435, 2.931, 7.261], [2.357, 8.544, 9.878], [6.506, 4.489, 12.565], [6.103, 7.508, 13.738], [3.126, 2.41, 11.121], [1.352, 7.004, 6.514], [7.817, 1.752, 6.276], [5.42, 7.312, 5.426], [9.778, 3.491, 6.561], [0.567, 7.231, 12.414], [3.579, 0.453, 6.07], [6.573, 2.035, 11.982], [2.006, 3.444, 6.451], [3.299, 7.315, 10.452], [9.753, 10.49, 5.919], [1.272, 7.04, 8.147], [3.328, 7.193, 12.046], [5.799, 8.831, 5.992], [4.228, 3.314, 11.934], [2.869, 7.014, 5.965], [2.145, 1.592, 12.044], [7.788, 0.97, 9.042], [6.238, 1.427, 8.831], [0.658, 9.84, 6.415], [8.1, 5.015, 10.569], [2.009, 0.063, 5.861], [0.416, 5.029, 11.058], [0.725, 9.852, 8.024], [8.373, 0.533, 10.446], [10.264, 8.228, 10.019], [3.978, 0.544, 7.648], [3.627, 3.347, 6.273], [0.071, 5.674, 12.512], [0.61, 9.863, 11.891], [5.976, 8.555, 7.585], [4.214, 4.76, 5.674], [7.401, 4.099, 7.784], [2.0, 4.251, 20.9], [1.362, 9.318, 16.179], [3.973, 1.637, 9.962], [7.582, 5.59, 12.037], [1.528, 4.78, 9.9], [7.791, 1.673, 13.013], [6.713, 6.954, 12.308], [1.002, 8.454, 8.992], [8.976, 5.632, 12.849], [4.566, 9.791, 5.509], [4.319, 6.324, 6.169], [7.636, 2.316, 14.511], [2.719, 5.872, 9.939], [6.915, 4.455, 23.042], [9.503, 2.702, 24.141], [4.252, 9.704, 24.134], [9.794, 9.584, 16.783], [9.505, 9.701, 24.138], [8.356, 0.955, 24.566], [5.506, 6.203, 22.558], [2.784, 6.204, 22.753], [1.669, 4.455, 23.045], [7.697, 9.623, 20.07], [4.231, 2.854, 18.818], [0.512, 4.034, 17.692], [9.502, 6.2, 24.14], [5.546, 4.457, 24.517], [4.419, 7.662, 20.578], [9.577, 4.976, 18.998], [0.296, 7.957, 24.507], [9.089, 0.928, 16.844], [6.912, 6.12, 18.611], [1.669, 7.955, 23.037], [7.019, 4.538, 20.936], [8.354, 4.455, 24.569], [5.782, 6.303, 14.751], [0.295, 4.45, 24.515], [7.332, 8.3, 14.499], [6.824, 0.983, 20.645], [5.984, 6.272, 20.525], [1.86, 7.421, 16.856], [1.52, 3.391, 16.091], [6.918, 7.95, 23.039], [9.33, 3.658, 16.473], [2.782, 2.707, 22.757], [1.865, 8.484, 20.74], [4.934, 8.623, 13.722], [5.962, 3.693, 16.266], [0.257, 2.697, 22.559], [2.696, 2.486, 20.274], [8.036, 6.201, 22.747], [5.778, 9.594, 19.166], [5.503, 2.713, 22.557], [6.919, 0.955, 23.039], [2.782, 9.705, 22.745], [0.342, 9.84, 20.387], [5.545, 0.956, 24.506], [7.633, 2.352, 16.469], [3.644, 9.306, 19.886], [8.356, 7.947, 24.566], [4.483, 5.224, 19.729], [8.031, 2.706, 22.752], [3.105, 7.958, 24.564], [9.199, 0.475, 20.274], [4.252, 2.706, 24.143], [3.01, 8.065, 18.305], [1.666, 0.954, 23.039], [7.097, 7.921, 20.921], [3.105, 0.953, 24.564], [0.699, 10.181, 18.423], [0.254, 9.706, 22.553], [5.546, 7.955, 24.51], [8.907, 6.82, 18.658], [5.5, 4.438, 18.09], [3.105, 4.458, 24.574], [4.254, 6.205, 24.143], [5.492, 1.281, 19.064], [5.505, 9.7, 22.55], [10.162, 7.46, 17.217], [4.029, 0.817, 20.442], [1.314, 2.559, 18.772], [0.261, 6.2, 22.56], [3.821, 0.049, 18.019], [0.296, 0.95, 24.513], [8.028, 9.702, 22.757], [2.585, 6.232, 19.996], [4.322, 4.91, 15.09], [2.842, 8.511, 13.56], [8.88, 8.531, 12.352], [2.059, 0.745, 17.135], [8.576, 2.895, 20.319], [9.473, 8.282, 19.942], [6.308, 0.774, 17.106], [2.757, 7.011, 15.123], [5.978, 9.216, 17.038], [4.202, 5.503, 17.05], [0.037, 3.084, 14.596], [9.539, 9.474, 14.836], [6.971, 2.841, 18.547], [1.53, 0.934, 20.913], [7.649, 0.093, 13.287], [0.034, 1.329, 10.868], [7.999, 8.937, 17.937], [1.57, 5.688, 17.937], [0.759, 4.868, 13.726]]}, "structure_after_r2SCAN": {"cell_angstrom": [10.5, 10.5, 30.0], "elements": "Si O Si O O Si Si O Si O O O O Si O Si O O O O Si O Si O O Si Si Si O O O O Si O O Si O O O Si O O O Si O Si O O O O O O O Si Si O O O O O O O Si Si Si O Si O O Si O O Hf Hf Hf Hf Hf O O O Hf Hf O Hf Hf O O O O O O Hf O O O O O O Hf Hf O Hf O O O O O O Hf O O O Hf O Hf O Hf Hf O O O O O Hf O Hf O O O O O Hf Hf O Hf Hf O O O O O O O O Bi Bi Bi O Bi La O O O Bi O Bi O O O O La O O O", "tags": "11110010100100000000010111100001010100101010001010110011000111111111001122212222211122112112121211111212111212122212112122121212122112212111212211111111111111111111", "positions_angstrom": [[7.112, 4.794, 9.273], [2.122, 3.388, 10.242], [10.372, 8.633, 11.58], [9.445, 2.484, 12.291], [0.617, 8.298, 5.918], [5.634, 7.336, 8.598], [5.862, 3.509, 11.591], [6.863, 6.361, 9.048], [8.582, 9.479, 13.659], [8.092, 10.269, 7.994], [0.619, 5.64, 6.053], [4.811, 7.749, 9.905], [3.835, 1.949, 5.427], [0.667, 4.243, 6.883], [4.625, 6.351, 7.772], [8.202, 0.136, 6.399], [4.425, 3.103, 7.669], [7.179, 9.641, 5.588], [0.771, 4.534, 8.482], [8.822, 2.155, 8.628], [4.677, 1.736, 8.507], [5.933, 3.933, 10.002], [8.435, 2.931, 7.261], [2.381, 8.551, 9.832], [6.491, 4.688, 12.511], [6.233, 7.774, 13.518], [3.158, 2.482, 11.148], [1.352, 7.004, 6.514], [7.817, 1.752, 6.276], [5.42, 7.312, 5.426], [9.778, 3.491, 6.561], [0.585, 7.395, 12.403], [3.579, 0.453, 6.07], [6.719, 2.214, 11.99], [2.006, 3.444, 6.451], [3.325, 7.326, 10.407], [9.753, 10.49, 5.919], [1.272, 7.04, 8.147], [3.311, 7.196, 11.994], [5.799, 8.831, 5.992], [4.294, 3.35, 11.945], [2.869, 7.014, 5.965], [2.179, 1.703, 12.106], [7.788, 0.97, 9.042], [6.238, 1.427, 8.831], [0.658, 9.84, 6.415], [8.143, 5.015, 10.534], [2.009, 0.063, 5.861], [0.448, 5.251, 10.96], [0.725, 9.852, 8.024], [8.405, 0.573, 10.444], [10.264, 8.246, 9.98], [3.978, 0.544, 7.648], [3.627, 3.347, 6.273], [0.127, 5.828, 12.442], [0.714, 9.961, 11.721], [5.976, 8.555, 7.585], [4.214, 4.76, 5.674], [7.401, 4.099, 7.784], [2.498, 4.614, 20.691], [1.766, 9.673, 15.93], [3.948, 1.683, 9.958], [7.648, 5.708, 11.964], [1.562, 4.849, 9.869], [8.045, 1.975, 12.922], [6.863, 7.129, 12.133], [1.01, 8.457, 8.976], [9.036, 5.752, 12.782], [4.566, 9.791, 5.509], [4.319, 6.324, 6.169], [7.996, 2.751, 14.347], [2.806, 5.879, 9.848], [7.423, 4.835, 22.836], [10.01, 3.081, 23.935], [4.76, 10.084, 23.928], [10.225, 9.904, 16.616], [10.012, 10.081, 23.932], [8.863, 1.335, 24.36], [6.014, 6.582, 22.352], [3.292, 6.584, 22.548], [2.176, 4.834, 22.839], [8.181, 9.993, 19.903], [4.728, 3.214, 18.629], [1.001, 4.352, 17.433], [10.009, 6.58, 23.934], [6.054, 4.837, 24.311], [4.901, 8.017, 20.353], [10.087, 5.313, 18.794], [0.803, 8.336, 24.301], [9.554, 1.246, 16.521], [7.38, 6.472, 18.408], [2.176, 8.335, 22.831], [7.523, 4.918, 20.734], [8.862, 4.834, 24.363], [5.94, 6.605, 14.569], [0.803, 4.83, 24.309], [7.396, 8.61, 14.346], [7.324, 1.364, 20.458], [6.456, 6.641, 20.325], [2.265, 7.775, 16.692], [1.962, 3.639, 15.828], [7.425, 8.329, 22.833], [9.792, 3.93, 16.284], [3.289, 3.086, 22.551], [2.359, 8.872, 20.537], [5.06, 8.862, 13.354], [6.344, 3.984, 16.083], [0.765, 3.076, 22.353], [3.184, 2.851, 20.057], [8.544, 6.58, 22.541], [6.265, 9.97, 19.006], [6.01, 3.092, 22.352], [7.426, 1.334, 22.833], [3.289, 10.085, 22.54], [0.83, 10.216, 20.189], [6.052, 1.336, 24.3], [8.064, 2.698, 16.303], [4.122, 9.662, 19.683], [8.863, 8.327, 24.36], [4.956, 5.574, 19.55], [8.538, 3.086, 22.546], [3.613, 8.338, 24.358], [9.692, 0.851, 20.014], [4.76, 3.086, 23.938], [3.49, 8.434, 18.081], [2.174, 1.334, 22.834], [7.6, 8.265, 20.709], [3.613, 1.333, 24.359], [1.181, 10.523, 18.21], [0.762, 10.085, 22.347], [6.054, 8.335, 24.304], [9.38, 7.156, 18.536], [5.97, 4.804, 17.899], [3.612, 4.838, 24.368], [4.761, 6.585, 23.937], [5.985, 1.649, 18.885], [6.012, 10.08, 22.345], [10.632, 7.798, 17.11], [4.508, 1.18, 20.233], [1.827, 2.904, 18.526], [0.768, 6.58, 22.354], [4.309, 0.394, 17.809], [0.803, 1.329, 24.307], [8.536, 10.082, 22.551], [3.062, 6.57, 19.769], [4.649, 5.082, 14.957], [2.963, 8.705, 13.373], [8.93, 8.764, 12.259], [2.534, 1.068, 16.906], [9.097, 3.277, 20.131], [9.971, 8.653, 19.784], [6.794, 1.106, 16.936], [3.005, 7.261, 14.947], [6.414, 9.549, 16.885], [4.628, 5.805, 16.883], [0.418, 3.18, 14.425], [9.76, 9.497, 14.749], [7.466, 3.21, 18.338], [2.007, 1.318, 20.702], [7.995, 0.429, 13.359], [0.11, 1.406, 10.718], [8.459, 9.288, 17.78], [2.046, 5.995, 17.681], [0.894, 5.025, 13.598]]}, "run_times": ["melt and quench of 2 cells with the learned potential PET-MAD, 64 runs (164 atoms): 2,636 to 8,797 s each on 4 vCPUs (AMD EPYC, Intel Xeon).", "r²SCAN relaxation, 127 runs (164 atoms): 116 to 1,249 s each on 16 vCPUs (AMD EPYC, Intel Xeon).", "HSE06 single point, 4 runs (164 atoms): 659 to 1,110 s each on 16 vCPUs (Intel Xeon)."]}